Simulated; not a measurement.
{"formula": "Ru2FeGa", "space_group": "Fm-3m", "property": "altermagnetism and spin splitting", "method": {"name": "r²SCAN", "program": "dft", "known_error": "Its classing of a given order agreed with a second analysis for all 137 antiferromagnets in our tests, so it is as sure as the calculated order and structure."}, "notes": ["In the calculated order, spins are opposed in half of the Fe–Fe pairs at 4.21 Å and in all at 5.95 Å. The real crystal's pattern can be another.", "The remaining notes are on the crystal's structure and ground state.", "r²SCAN can give a metal moments that are too large, or that the real one lacks, and can choose the wrong order."], "caution": "The crystal's structure or ground state is in some doubt; see the notes after the results.", "structure": {"cell": {"a": 5.952}, "sites": [["Ru", "8c", 0.25, 0.25, 0.25], ["Fe", "4a", 0, 0, 0], ["Ga", "4b", 0.5, 0.5, 0.5]], "relaxed_in": "r²SCAN", "starting_structure": "a calculated one from the Materials Project"}, "values": {"is_altermagnet": false, "largest_spin_moment_within_a_sphere_μB": 3.1}, "ground_state": {"method": "r²SCAN", "program": "dft", "energy_above_hull_meV_per_atom": 0, "magnetic_order": "antiferromagnetic"}, "notes_on_the_results": {"notes": ["It isn't an altermagnet, since a translation takes one spin's atoms to the other's, which makes the two spins' bands the same at every k-point. None of the orders that were searched is one.", "The remaining notes are on the crystal's structure and ground state.", "In its magnetic order, a distortion strains the crystal by up to 0.2%, which is averaged out in the structure that is given."]}}